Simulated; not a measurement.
{"formula": "C12H30N4O4", "space_group": "P-1", "property": "band gap", "method": {"name": "HSE06, without phonons or spin–orbit coupling, but for the values that name the coupling", "program": "dft", "known_error": "In our tests on crystals of molecules or rare-gas atoms, HSE06's gap was 2 to 4.6 eV narrower than our G₀W₀'s and 3.8 narrower than one measured band gap, though 0.3 above one edge of absorption."}, "notes": ["HSE06's band edges were sought on its k-mesh, at points where the ground state's bands lie at or near their edges, and where its own levels pointed to a narrower gap. So a place that symmetry doesn't fix is usually taken from those bands, and is only rough.", "Coordinates of k are in the reciprocal axes of the conventional cell."], "values": {"band_gap_eV": 7.08, "gap_type": "indirect", "valence_top_at": "near k = (0.41, 0.33, −0.48)", "conduction_bottom_at": "zone-boundary point k = (0, 0, 0.5)", "least_direct_gap_eV": 7.15, "least_direct_gap_at": "zone-boundary point k = (0, 0, 0.5)", "band_gap_with_spin_orbit_eV": 7.08}, "structure": {"cell": {"a": 5.107, "b": 7.256, "c": 10.709, "alpha": 97.44, "beta": 95.41, "gamma": 103.64}, "sites": [["C", "2i", 0.0092, 0.2496, 0.0959], ["C", "2i", 0.0885, 0.4487, 0.7919], ["C", "2i", 0.1077, 0.9467, 0.9848], ["C", "2i", 0.2058, 0.6425, 0.8758], ["C", "2i", 0.3057, 0.3455, 0.7613], ["C", "2i", 0.4258, 0.212, 0.4129], ["H", "2i", 0.0173, 0.5305, 0.2971], ["H", "2i", 0.0633, 0.6426, 0.1617], ["H", "2i", 0.1156, 0.2323, 0.1857], ["H", "2i", 0.1633, 0.3363, 0.0479], ["H", "2i", 0.184, 0.2046, 0.5895], ["H", "2i", 0.2207, 0.9319, 0.0738], ["H", "2i", 0.1553, 0.7363, 0.5772], ["H", "2i", 0.1807, 0.9572, 0.3289], ["H", "2i", 0.2575, 0.0335, 0.9348], ["H", "2i", 0.3109, 0.6222, 0.9653], ["H", "2i", 0.2843, 0.5484, 0.509], ["H", "2i", 0.3615, 0.7309, 0.8297], ["H", "2i", 0.3989, 0.3079, 0.8476], ["H", "2i", 0.4672, 0.4385, 0.7209], ["H", "2i", 0.4698, 0.0296, 0.6675], ["O", "2i", 0.1968, 0.1692, 0.6751], ["O", "2i", 0.2317, 0.2819, 0.4446], ["N", "2i", 0.3159, 0.687, 0.5519], ["N", "2i", 0.3769, 0.0364, 0.3444]], "relaxed_in": "r²SCAN+rVV10", "starting_structure": "a measured one from the Crystallography Open Database"}, "ground_state": {"method": "r²SCAN+rVV10", "program": "dft", "energy_above_hull_meV_per_atom": 61, "band_gap_eV": 5.97, "magnetic_order": "none"}, "notes_on_the_results": {"notes": ["Spin–orbit coupling doesn't change the gap in r²SCAN on this structure, and so is taken not to change HSE06's.", "The remaining notes are on the crystal's structure and ground state.", "Its volume ends 8% smaller than in the measured structure from which it began. The calculation leaves out thermal and zero-point expansion."]}, "run_times": {"this_property": ["HSE06 single point with band energies (50 atoms, 16 k-points, bands at 7 k-points): 24 s on 16 vCPUs (AMD EPYC).", "r²SCAN single point, 2 runs (50 atoms): 8 s (30 k-points) and 19 s (120 k-points) on 16 vCPUs (AMD EPYC).", "r²SCAN single point with band energies, 4 runs (50 atoms, 30 k-points): from 8 s (bands at 15 k-points) to 15 s (bands at 132 k-points) on 16 vCPUs (AMD EPYC), summing to 46 s.", "r²SCAN+SOC single point with band energies (50 atoms, 30 k-points, with a search for the band edges over many further k-points): 21 s on 16 vCPUs (AMD EPYC).", "Together these used 31 vCPU-minutes.", "Of these, the runs added for a study of the band edges with spin–orbit coupling (methods run: r²SCAN, r²SCAN+SOC) used 25 vCPU-minutes.", "A calculation may also rest on runs that weren't added for it."]}}